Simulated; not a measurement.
{"formula": "TiPdAl2", "space_group": "P4/mmm", "property": "relaxed structure and formation energy", "method": {"name": "r²SCAN", "program": "dft", "known_error": "On alloys and other crystals with few anions or none in our tests, it missed measured formation enthalpies by 0.05 eV per atom and volumes by 1.5% on average. Its competing phases and elements may have used any of our builds. Put on one zero, their energies agreed within 0.13 meV per atom in nine of ten, but about one magnetic run in fifty ended in another state."}, "notes": ["A learned potential took the relaxation's first steps, and DFT finished it. No distortion of lower symmetry was looked for, except any that an order of spins or orbitals brings, so the crystal may be unstable against one.", "The hull is built from a list of measured and predicted phases of these elements, in the same method. Most of those were relaxed by a learned potential and then loosely by DFT, which in a few left the potential's cell as it was.", "In our tests the cohesive energies of 22 transition metals missed by 0.4 eV per atom on average, and a compound carries its elements' errors in proportion.", "The states at the Fermi level are averaged over about 0.1 eV.", "The formation energy is relative to ω-Ti (lower in r²SCAN than its usual form), fcc Pd (ferromagnetic in r²SCAN, unlike the real metal; the moments lower that metal by about 10 meV per Pd atom) and fcc Al.", "Our list of phases has no other structure of this formula, so none was compared."], "structure": {"cell": {"a": 2.922, "c": 7.089}, "sites": [["Ti", "1a", 0, 0, 0], ["Pd", "1b", 0, 0, 0.5], ["Al", "2h", 0.5, 0.5, 0.2704]], "relaxed_in": "r²SCAN", "before_relaxation": {"source": "a calculated one from the Alexandria database", "space_group": "P4/mmm", "cell": {"a": 2.937, "c": 7.132}, "sites": [["Ti", "1a", 0, 0, 0], ["Pd", "1b", 0, 0, 0.5], ["Al", "2h", 0.5, 0.5, 0.2686]]}}, "values": {"formation_energy_eV_per_atom": -0.689, "energy_above_hull_meV_per_atom": 11, "cohesive_energy_eV_per_atom": 4.68, "band_gap_eV": 0.0, "states_at_fermi_level_per_eV_per_atom": 0.34, "unenhanced_sommerfeld_coefficient_mJ_per_K2_per_mol_of_atoms": 0.81, "density_g_per_cm3": 5.71, "volume_Å3_per_atom": 15.14, "magnetic_order": "none", "dimensions_of_bonding": 3, "is_polar": false, "nearest_neighbours_Å": {"Pd–Al": 2.63, "Ti–Al": 2.82}, "neighbours": {"Ti": "8 Al at 2.82 Å and 4 Ti at 2.92 Å [cuboctahedron]", "Pd": "8 Al at 2.63 Å and 4 Pd at 2.92 Å [cuboctahedron]", "Al": "4 Pd at 2.63 Å, 4 Ti at 2.82 Å and 4 Al at 2.92 Å"}, "shortest_distances_of_other_pairs_Å": {"Ti–Pd": 3.54}, "lowest_mixture_of_other_formulas": [{"formula": "Ti2PdAl3", "space_group": "P6_3/mmc", "share_of_atoms": 0.75, "formation_energy_eV_per_atom": -0.625, "structure_is_by_analogy": true}, {"formula": "PdAl", "space_group": "P2_13", "share_of_atoms": 0.25, "formation_energy_eV_per_atom": -0.926, "structure_is_from": "the Materials Project"}], "energy_above_that_mixture_meV_per_atom": 11}, "notes_on_the_results": {"notes": ["The relaxed crystal is itself among the listed phases, one from Alexandria.", "No lower state came from starting with parallel or opposed spins."]}, "run_times": {"relaxation_and_ground_state": ["The learned potential PET-MAD, first guess at the structure, which DFT may not use (4 atoms): 11 s on 4 vCPUs (AMD EPYC).", "r²SCAN single point, 9 runs: from 5 s (4 atoms, 576 k-points, light settings) to 16 s (8 atoms, 288 k-points, spin-polarised, light settings) on 4 vCPUs (AMD EPYC), summing to 85 s.", "r²SCAN relaxation (4 atoms, 600 k-points, 7 steps): 9 s on 4 vCPUs (AMD EPYC).", "r²SCAN relaxation (4 atoms, 3,468 k-points, 5 steps): 11 s on 16 vCPUs (AMD EPYC).", "r²SCAN single point with band energies (4 atoms, 726 k-points, bands at 325 k-points): 8 s on 4 vCPUs (AMD EPYC).", "Together these used 10 vCPU-minutes."]}}